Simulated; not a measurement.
{"material": "Fm-3m Yb(110) on Ibam Ti₆Ge₅(010)", "family": "joints between two conductors", "design": {"substrate": "Ti6Ge5", "film": "Yb", "fit": 1}, "method": "One abrupt interface between two stoichiometric slabs in vacuum, at 0 K, with the film strained to the substrate. Indices are on the axes of each space group's standard setting. Each crystal was relaxed beforehand in r²SCAN+rVV10 in VASP. The learned potential PET-MAD ranked its faces and endings, and with D3 chose the arrangement, and but for magnetic metals and some other magnets set the film's thinning and inner displacements and each slab's far face, which DFT holds as they are. r²SCAN+rVV10 in our DFT code (PAW, 480 eV, dipole correction) relaxed up to 6 Å on each side of the interface, and the same atoms of each slab alone, for up to three pairs of endings. The values are those of the pair with the highest work of separation less the cost of its two cuts, which is the potential's less what the bare slabs gain in DFT.", "check_against_measurements": {"summary": "The works were compared with published values for 30 pairs. The 6 pairs of solid elements, whose values rest on estimated surface energies, were 0.27 J/m² off (root mean square), but the 24 of a metal on a carbide, nitride or boride, mostly measured as liquid drops and then raised by 28% (the median by which the solid metals' calculated surface energies exceed their liquids' measured surface tensions), were 1.3 J/m² too high on average, and their differences hardly beat predicting none (1.15 against 1.26 J/m²). The work functions of 41 faces, nearly all of elements, were 0.31 eV off, and 0.11 eV too low on average. Works between other compounds, and the distance, are unchecked. About a fifth of the library was added after this comparison: most of its magnets, ordered alloys and semimetals, every crystal of over 24 atoms, and those with Pr, Nd or a noble gas.", "properties": {"work of separation": {"bar": "missed, with an error in a change of 1.18 J/m², against a bar of 0.45 and 1.44 for predicting no change", "least_change_taken_as_resolved": "1.45 J/m²"}, "contact potential": {"bar": "missed, with an error in a change of 0.41 eV, against a bar of 0.30 and 0.82 for predicting no change", "least_change_taken_as_resolved": "0.45 eV"}}}, "warnings": ["Nothing tests how far the two crystals would react in time, or whether this interface could be grown. Other faces, endings or oxygen contents can give very different values."], "substrate": {"formula": "Ti6Ge5", "space_group": "Ibam", "lattice_lengths_A": [7.916, 16.842, 5.202], "face": "(010)", "cells_in_the_ending": 1, "outer_planes_before_relaxing": "Ti₂Ge₂, Ti₂ at 1.3 Å, Ti₂ at 2.2 Å, Ge₂ at 2.5 Å", "on_the_relaxed_bare_face": "each element's outermost atom lies at a depth of 0.0 Å for Ge and 0.1 Å for Ti", "bare_work_function_eV": 3.98}, "film": {"formula": "Yb", "space_group": "Fm-3m", "lattice_lengths_A": [5.35, 5.35, 5.35], "face": "(110)", "cells_in_the_ending": 1, "outer_planes_before_relaxing": "Yb, Yb at 1.9 Å", "note": "The lattice lengths are the unstrained crystal's, and the bare levels the strained film's.", "bare_work_function_eV": 2.8}, "fit": "2 cells of Yb(110) on 1 of Ti₆Ge₅(010), with [001] along [001], in 41.2 Å² and 58 atoms; the film is strained by +4.6% and −2.8% in the plane and +0.9% along its normal", "values": {"work_of_separation_J_per_m2": 2.06, "shortest_distance_across_A": 2.85, "contact_potential_eV": -1.18}, "standard_errors": {"work_of_separation_J_per_m2": 0.01, "contact_potential_eV": 0.43, "shortest_distance_across_A": 0.14}, "definitions": {"work_of_separation_J_per_m2": "The energy to part the interface into two relaxed slabs, with the film still strained.", "shortest_distance_across_A": "The shortest distance between an atom of the substrate and one of the film.", "contact_potential_eV": "The film's work function less the substrate's, on the bare faces that join.", "standard_errors": "Rough allowances for tied endings, a field in a slab, charge in r²SCAN's bands or a semimetal's gap on the k-mesh. They aren't statistical, and leave out the method's own error."}, "search": ["the learned potential PET-MAD, with D3's dispersion, relaxed 32 placings of 2 pairs of endings, and has a work of separation of 1.64 J/m² for this one", "Ti₆Ge₅ ends, before relaxing and in one cell of its face, in Ti₂Ge₂, Ti₂ at 1.3 Å, Ti₂ at 2.2 Å, Ge₂ at 2.5 Å", "the potential has no spin, and was given Ca in place of Yb"], "other_endings": ["in the same DFT with Ti₆Ge₅ ending in Ge₂, Ti₂Ge₂ at 1.1 Å, Ti₂ at 2.4 Å, which ranks 0.00 J/m² behind: contact potential −2.03 eV and work of separation 2.04 J/m², with a bare work function of 4.83 eV for Ti₆Ge₅ and Yb–Ti nearest across (its joined cell's furthest atom, of Yb, moved 0.72 Å)", "another pair of endings ties with the first, in this ranking or in the potential's alone, so its values could have come first"], "bonding": "shortest distance across 2.85 Å (Yb–Ge, the film's atom first); contacts within 1.17 times their covalent radii and 0.7 Å of both atoms' shortest: Yb–Ge 14.6 per nm² at 2.85–3.40 Å, Yb–Ti 19.4 per nm² at 3.12–3.49 Å", "structure": {"cell_A": [[5.202, 0.0, 0.0], [0.0, 7.916, 0.0], [0.0, 0.0, 43.2]], "symbols": "Ge Ge Ti Ti Ge Ge Ti Ti Ti Ti Ge Ge Ge Ge Ti Ti Ti Ti Ge Ge Ti Ti Ge Ge Ti Ti Ge Ge Ti Ti Ti Ti Ge Ge Ge Ge Ti Ti Ti Ti Ge Ge Ti Ti Yb Yb Yb Yb Yb Yb Yb Yb Yb Yb Yb Yb Yb Yb", "substrate_atoms": 44, "positions_from_the_learned_potential_A": [[1.3, 7.91, 7.02], [3.91, 0.01, 7.02], [5.2, 5.76, 7.63], [2.6, 2.16, 7.64], [5.2, 3.04, 7.69], [2.6, 4.88, 7.69], [2.6, 6.95, 9.25], [0.0, 0.97, 9.25], [1.3, 3.96, 9.81], [3.9, 3.96, 9.82], [2.6, 1.6, 10.17], [5.2, 6.32, 10.17], [0.0, 2.41, 11.54], [2.6, 5.51, 11.54], [1.3, 7.92, 11.83], [3.9, 7.92, 11.83], [5.2, 4.86, 12.67], [2.6, 3.06, 12.67], [2.6, 0.77, 13.92], [0.0, 7.15, 13.92], [2.6, 6.0, 14.0], [0.0, 1.92, 14.0], [3.9, 3.96, 15.06], [1.3, 3.96, 15.06], [2.6, 1.92, 16.11], [0.0, 6.0, 16.11], [2.6, 7.15, 16.2], [0.0, 0.77, 16.2], [5.2, 3.06, 17.45], [2.6, 4.86, 17.45], [3.9, 0.0, 18.29], [1.3, 7.91, 18.29], [5.2, 5.5, 18.57], [2.6, 2.42, 18.56], [2.6, 6.32, 20.0], [5.2, 1.58, 20.0], [3.91, 3.96, 20.35], [1.3, 3.96, 20.33], [2.59, 0.91, 20.74], [5.2, 6.99, 20.79], [0.11, 5.18, 22.57], [2.53, 2.72, 22.49], [5.08, 2.51, 22.42], [2.76, 5.36, 22.41], [1.45, 0.02, 36.18], [4.05, 2.0, 34.19], [1.45, 0.02, 32.24], [4.05, 1.99, 30.2], [1.44, 7.89, 28.06], [4.02, 1.88, 26.08], [1.45, 0.02, 23.79], [1.45, 3.97, 36.18], [4.05, 5.96, 34.19], [1.45, 3.98, 32.24], [4.05, 5.95, 30.2], [1.45, 3.96, 28.39], [4.07, 5.99, 25.94], [1.42, 3.91, 24.9]], "relaxed_positions_A": [[1.3, 7.91, 7.02], [3.91, 0.01, 7.02], [5.2, 5.76, 7.63], [2.6, 2.16, 7.64], [5.2, 3.04, 7.69], [2.6, 4.88, 7.69], [2.6, 6.95, 9.25], [0.0, 0.97, 9.25], [1.3, 3.96, 9.81], [3.9, 3.96, 9.82], [2.6, 1.6, 10.17], [5.2, 6.32, 10.17], [0.0, 2.41, 11.54], [2.6, 5.51, 11.54], [1.3, 7.92, 11.83], [3.9, 7.92, 11.83], [5.2, 4.86, 12.67], [2.6, 3.06, 12.67], [2.6, 0.77, 13.92], [0.0, 7.15, 13.92], [2.6, 6.0, 14.0], [0.0, 1.92, 14.0], [3.9, 3.96, 15.06], [1.3, 3.96, 15.06], [2.6, 1.92, 16.11], [0.0, 6.0, 16.11], [2.6, 7.15, 16.2], [0.0, 0.77, 16.2], [5.2, 3.04, 17.46], [2.61, 4.88, 17.46], [3.91, -0.0, 18.3], [1.3, 7.92, 18.3], [5.21, 5.47, 18.59], [2.6, 2.44, 18.59], [2.61, 6.32, 19.99], [5.2, 1.59, 19.99], [3.91, 3.96, 20.38], [1.31, 3.96, 20.39], [2.6, 0.92, 20.79], [5.22, 7.0, 20.81], [0.05, 5.19, 22.6], [2.58, 2.71, 22.58], [5.14, 2.51, 22.41], [2.69, 5.39, 22.41], [1.39, -0.01, 35.38], [3.99, 1.98, 33.38], [1.38, -0.0, 31.43], [3.99, 1.97, 29.39], [1.38, 7.91, 27.53], [3.93, 1.92, 25.6], [1.36, 0.01, 23.71], [1.39, 3.95, 35.38], [3.99, 5.93, 33.38], [1.38, 3.95, 31.43], [3.99, 5.93, 29.39], [1.39, 3.95, 27.96], [4.0, 6.0, 25.58], [1.35, 3.95, 24.83]], "largest_force_eV_per_A": 0.039}, "run_times": ["structure search with the learned potential PET-MAD and D3 (58 atoms): 142 s on 16 vCPUs (AMD EPYC).", "r²SCAN+rVV10 relaxation of a slab in our DFT code, 5 runs (14 to 58 atoms): 184 to 8,009 s each on 16 vCPUs (AMD EPYC).", "r²SCAN+rVV10 single point of a slab in our DFT code, 3 runs (14 to 58 atoms): 50 to 1,327 s each on 16 vCPUs (AMD EPYC, Intel Xeon).", "r²SCAN+rVV10 relaxation of a slab in our DFT code, 2 runs (44 atoms): 61 to 71 s each on 16 vCPUs (AMD EPYC, Intel Xeon).", "r²SCAN+rVV10 single point of a slab in our DFT code, 2 runs (44 atoms): 40 to 60 s each on 16 vCPUs (AMD EPYC)."]}